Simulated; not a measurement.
{"formula": "Sn2OClF", "space_group": "Cmme", "property": "effective masses", "method": {"name": "r²SCAN without spin–orbit coupling or phonons, as the bare bands' conductivity masses, averaged over each edge's carriers at 300 K", "program": "The DFT code and BoltzTraP2 26.3.1", "known_error": "In our tests against HSE06 with spin–orbit coupling, r²SCAN's mean masses were 8% off for the electrons of 12 semiconductors and 13% off for the holes of nine, which were mostly too light."}, "notes": ["A carrier's mass is the harmonic mean over directions.", "The distance to the next band is the least at one k-point, among the states within 0.1 eV of the edge.", "Spin–orbit coupling on its heavy atoms can change the masses markedly.", "Coordinates of k are in the reciprocal axes of the conventional cell.", "The remaining notes are on the crystal's structure and ground state.", "The gap in r²SCAN is typically 20 to 30% too narrow, by our tests."], "structure": {"cell": {"a": 5.621, "b": 12.229, "c": 5.664}, "sites": [["Sn", "8m", 0, 0.1023, 0.217], ["O", "4a", 0.25, 0, 0], ["Cl", "4g", 0, 0.25, 0.7882], ["F", "4b", 0.25, 0, 0.5]], "relaxed_in": "r²SCAN", "starting_structure": "a calculated one, made by putting other elements into a structure from the Materials Project or the Crystallography Open Database and relaxing it with the learned potential PET-OMat"}, "values": {"electron_mass_mₑ": 0.36, "electron_masses_by_direction_mₑ": {"along b": 0.32, "along a": 0.38, "along c": 0.41}, "electron_density_of_states_mass_mₑ": 0.36, "effective_density_of_conduction_states_at_300_K_per_cm3": 5.4e+18, "conduction_bottom_at": "Γ", "distance_to_the_next_conduction_band_eV": 0.62, "hole_mass_mₑ": 1.5, "hole_masses_by_direction_mₑ": {"along b": 0.61, "along a": 3.5, "along c": 7.5}, "hole_density_of_states_mass_mₑ": 4.8, "effective_density_of_valence_states_at_300_K_per_cm3": 2.7e+20, "valence_top_at": "near k = (0.24, 0, 0)", "distance_to_the_next_valence_band_eV": 0.39}, "ground_state": {"method": "r²SCAN", "program": "dft", "energy_above_hull_meV_per_atom": 39, "magnetic_order": "none"}, "run_times": {"this_property": ["r²SCAN single point with band energies, 2 runs (10 atoms, 48 k-points): 11 s (bands at 62 k-points) and 21 s (bands at 108 k-points) on 4 vCPUs (Intel Xeon).", "r²SCAN single point with band energies, 4 runs (10 atoms, 48 k-points): from 10 s (bands at 249 k-points) to 23 s (bands at 320 k-points) on 16 vCPUs (Intel Xeon), summing to 60 s.", "BoltzTraP2, band interpolation and Boltzmann transport (10 atoms, 4 bands, 659 irreducible k-points): 19 s on 4 vCPUs (AMD EPYC).", "Together these used 19 vCPU-minutes."]}}